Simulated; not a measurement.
{"formula": "YNi2Al", "space_group": "Pmma", "property": "plasma frequency and Fermi velocity", "method": {"name": "r²SCAN", "program": "The DFT code and BoltzTraP2 26.3.1", "known_error": "In our tests on 28 metals, its plasma frequencies missed the measured ones by 13% in the median and were mostly too high, most of all in the magnets Fe and FeSn, at 1.7 and 2.6 times the measured."}, "notes": ["BoltzTraP2 interpolated the bands from 658 irreducible k-points. The sums over the Fermi surface are at 300 K, without spin–orbit coupling. The plasma frequency is Drude's, unscreened. All electrons are taken to have one mean free path λ, which isn't calculated. Correlations that make electrons heavier are left out."], "caution": "The crystal's structure or ground state is in some doubt; see the notes after the results.", "structure": {"cell": {"a": 5.013, "b": 3.968, "c": 6.535}, "sites": [["Y", "2e", 0.25, 0, 0.2901], ["Ni", "2b", 0, 0.5, 0], ["Ni", "2e", 0.25, 0, 0.8722], ["Al", "2f", 0.25, 0.5, 0.6678]], "relaxed_in": "r²SCAN", "starting_structure": "a calculated one from the Alexandria database"}, "values": {"plasma_frequency_eV": 4.03, "rms_fermi_velocity_1e5_m_per_s": 4.46, "resistivity_times_mean_free_path_1e-16_ohm_m2": 14.3, "lowest_plasma_frequency_eV": 3.6, "highest_plasma_frequency_eV": 4.65, "resistivity_times_mean_free_path_along_best_axis_1e-16_ohm_m2": 10.7, "resistivity_times_mean_free_path_along_worst_axis_1e-16_ohm_m2": 18.4}, "ground_state": {"method": "r²SCAN", "program": "dft", "energy_above_hull_meV_per_atom": 43, "magnetic_order": "none"}, "notes_on_the_results": {"notes": ["The plasma frequency is 4.65 eV along b, 3.76 along a and 3.60 along c, with a root mean square of 4.03. On their own k-mesh, these sums have 0.51 states per eV and atom at the Fermi level.", "The resistivity times λ is 10.7 × 10⁻¹⁶ Ω m² along b, 16.1 along a and 18.4 along c, with a harmonic mean of 14.3.", "The remaining notes are on the crystal's structure and ground state.", "Another structure of this formula, one built by analogy with a form of YPd₂Al, in space group P6_3/mmc, lies 37 meV per atom below the crystal."]}, "run_times": {"this_property": ["r²SCAN single point with band energies (8 atoms, 336 k-points, bands at 108 k-points): 13 s on 4 vCPUs (Intel Xeon).", "r²SCAN single point with band energies, 4 runs (8 atoms, 336 k-points): from 9 s to 12 s (both of those: bands at 320 k-points) on 16 vCPUs (Intel Xeon), summing to 43 s.", "BoltzTraP2, band interpolation and Boltzmann transport, 3 runs (8 atoms, 5 bands): from 3 s (108 irreducible k-points) to 4 s (658 irreducible k-points) on 4 vCPUs (AMD EPYC), summing to 10 s.", "Together these used 13 vCPU-minutes."]}}